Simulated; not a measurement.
{"formula": "Mg3Ni2AuIn3", "space_group": "P-62m", "property": "relaxed structure and formation energy", "method": {"name": "r²SCAN", "program": "dft", "known_error": "On alloys and other crystals with few anions or none in our tests, it missed measured formation enthalpies by 0.05 eV per atom and volumes by 1.5% on average. Its competing phases and elements may have used any of our builds. Put on one zero, their energies agreed within 0.13 meV per atom in nine of ten, but about one magnetic run in fifty ended in another state."}, "notes": ["A learned potential took the relaxation's first steps, and DFT finished it. No distortion of lower symmetry was looked for, except any that an order of spins or orbitals brings, so the crystal may be unstable against one.", "The values with spin–orbit coupling rest on a further run, with no atom moved. All the others leave it out.", "The hull is built from a list of measured and predicted phases of these elements, in the same method. Most of those were relaxed by a learned potential and then loosely by DFT, which in a few left the potential's cell as it was.", "In our tests the cohesive energies of 22 transition metals missed by 0.4 eV per atom on average, and a compound carries its elements' errors in proportion.", "The states at the Fermi level are averaged over about 0.1 eV.", "The formation energy is relative to hcp Mg, ferromagnetic fcc Ni, fcc Au and tetragonal In.", "Our list of phases has no other structure of this formula, so none was compared."], "values": {"formation_energy_eV_per_atom": -0.214, "energy_above_hull_meV_per_atom": 103, "cohesive_energy_eV_per_atom": 3.0, "band_gap_eV": 0.0, "states_at_fermi_level_per_eV_per_atom": 0.26, "unenhanced_sommerfeld_coefficient_mJ_per_K2_per_mol_of_atoms": 0.61, "density_g_per_cm3": 7.64, "volume_Å3_per_atom": 17.66, "magnetic_order": "none", "formation_energy_with_spin_orbit_eV_per_atom": -0.223, "band_gap_with_spin_orbit_eV": 0.0, "states_at_fermi_level_with_spin_orbit_per_eV_per_atom": 0.25, "dimensions_of_bonding": 3, "is_polar": false, "nearest_neighbours_Å": {"Mg–Au": 2.69, "Mg–Ni": 2.72, "Ni–In": 2.84}, "neighbours": {"Mg": "2 Au at 2.69 Å, 2 Ni at 2.72 Å, 6 In (2 at 2.94 and 4 at 3.09 Å) and 2 Mg at 3.22 Å [anticuboctahedron]", "Ni": "3 Mg at 2.72 Å, 6 In at 2.84 Å and 2 Ni at 3.22 Å", "Au": "6 Mg at 2.69 Å and 3 In at 2.93 Å", "In": "4 Ni at 2.84 Å, 1 Au at 2.93 Å, 6 Mg (2 at 2.94 and 4 at 3.09 Å) and 2 In at 3.22 Å"}, "shortest_distances_of_other_pairs_Å": {"Au–Au": 3.22}, "lowest_mixture_of_other_formulas": [{"formula": "Ni2In3", "space_group": "P-3m1", "share_of_atoms": 0.556, "formation_energy_eV_per_atom": -0.223, "structure_is_from": "the Materials Project"}, {"formula": "Mg3Au", "space_group": "P6_3cm", "share_of_atoms": 0.444, "formation_energy_eV_per_atom": -0.434, "structure_is_from": "the Materials Project"}], "energy_above_that_mixture_meV_per_atom": 103}, "structure": {"cell": {"a": 7.555, "c": 3.216}, "sites": [["Mg", "3f", 0.2854, 0, 0], ["Ni", "2c", "1/3", "2/3", 0], ["Au", "1b", 0, 0, 0.5], ["In", "3g", 0.6116, 0, 0.5]], "relaxed_in": "r²SCAN", "before_relaxation": {"source": "a calculated one from the Alexandria database", "space_group": "P-62m", "cell": {"a": 7.635, "c": 3.262}, "sites": [["Mg", "3f", 0.2856, 0, 0], ["Ni", "2c", "1/3", "2/3", 0], ["Au", "1b", 0, 0, 0.5], ["In", "3g", 0.6113, 0, 0.5]]}}, "notes_on_the_results": {"notes": ["No lower state came from starting with parallel spins."]}, "run_times": {"relaxation_and_ground_state": ["The learned potential PET-OMat, first guess at the structure, which DFT may not use (9 atoms): 9 s on 4 vCPUs (AMD EPYC).", "r²SCAN single point, 5 runs (9 atoms): from 12 s (275 k-points, light settings) to 37 s (275 k-points, spin-polarised, light settings) on 4 vCPUs (Intel Xeon), summing to 2.0 min.", "r²SCAN relaxation (9 atoms, 300 k-points, 5 steps): 34 s on 4 vCPUs (Intel Xeon).", "r²SCAN relaxation (9 atoms, 735 k-points, 5 steps): 11 s on 16 vCPUs (AMD EPYC).", "r²SCAN single point with band energies (9 atoms, 324 k-points, bands at 144 k-points): 11 s on 16 vCPUs (AMD EPYC).", "r²SCAN single point with density of states (9 atoms, 144 k-points, 1,152-point k-mesh for the density of states): 36 s on 4 vCPUs (Intel Xeon).", "r²SCAN+SOC single point with density of states (9 atoms, 144 k-points, 1,152-point k-mesh for the density of states): 22 s on 16 vCPUs (AMD EPYC).", "Together these used 25 vCPU-minutes."]}}